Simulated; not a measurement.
{"stack_from_the_bottom_up": "C54 TiSi2(001) | about 3 F atoms per nm² | C54 TiSi2(001)", "subject": "The electrical resistance and the adhesion of a join that holds foreign atoms, such as an etch, a precursor or the air leaves, as at the floor of a via in a chip's wiring.", "series": ["Conductors on both sides of about 3 F atoms per nm² (what changes is the conductor)", "F between two crystals of C54 TiSi2(001) (what changes is its amount)", "About 3 foreign atoms per nm² between two crystals of C54 TiSi2(001) (what changes is their element)"], "method": {"structure": "Plane-wave PAW r²SCAN in our DFT code, at 0 K, with a smooth cutoff centred on 570 eV and no spin–orbit coupling. The slab has 89 atoms and 59 Å², with vacuum beyond it and a dipole correction. Its crystals share one plane lattice, at which each bulk was relaxed along the normal. Each lead's outer planes keep that bulk's spacing, and the upper ones move as one block. The rest was relaxed with 12 k-points in the plane and 0.2 eV of Gaussian smearing, without spin.", "search": "The learned potentials PET-MAD-XS and PET-MAD proposed forms, in 900 relaxations and short anneals. Those varied each crystal's translation and twin, the foreign atoms' places, those of a compound's unlike atoms, and the number of each lead's atoms at its face (by whole formula units), which come from or go to its bulk. 4 of 4 independent searches ended within 0.01 J/m² of PET-MAD's lowest. r²SCAN relaxed 13 forms, and the lowest that kept both leads' crystals whole is given. The faces, their orientation and the repeat were chosen, and the foreign atoms were kept at the join and from forming a gas's molecules, so their loss wasn't tried.", "resistance": "Landauer transmission at zero bias between two semi-infinite perfect crystals, from plane-wave PAW DFT in our DFT code, in r²SCAN, PBEsol and LAK (the meta-GGA of Lebeda, Aschebrock and Kümmel), all on one structure. The junction's potential comes from a slab of 188 atoms, with about 15 Å or more of each crystal, k-points that span 38 Å or more, a Gaussian smearing of 0.1 eV and no search for lower electronic states. Each crystal's potential comes from a bulk run of its own. The plane waves fade out smoothly around 570 eV in r²SCAN, 510 eV in PBEsol and 570 eV in LAK. The conductance per area, G, is averaged over the electrons' energies at 300 K, with the atoms at rest, and is summed over 100 inequivalent k-points in r²SCAN, on a fixed mesh of 14×14. With G₁ and G₂ the perfect crystals' ballistic conductances, the specific resistance is 1/G − (1/G₁ + 1/G₂)/2, a formula that takes the arriving electrons' directions to be randomised. 1 fΩ m² is 10⁻¹⁵ Ω m².", "adhesion": "The work of separation is the least that was found for a cut at the join, with the foreign atoms free to take any place on either face, so a fast crack may need more. The leads' atoms only relax after each such move, though that can rebuild a face. None comes from or goes to the bulk on parting, so the faces keep any vacancies of the join. The potentials relaxed 694 partings, and r²SCAN their best 6. Those came from two independent searches, whose works differed by 0.08 J/m² (4.2%). They tried other places for the foreign atoms only in cuts that ran among them or within about a plane of the nearest, though then from any depth, and only relaxed the other cuts. Each half keeps the stack's plane lattice, and was shaken and relaxed by r²SCAN, with no other search for reconstructions. The energies are single points with 28 k-points and 0.15 eV of smearing, extrapolated to none, each with a search for lower electronic states, which tries other magnetic orders in r²SCAN only. PBEsol and RPBE use r²SCAN's structures, scaled evenly to their own mean volume of the two leads."}, "checks_and_errors": {"resistance": "This method missed its lab check. On sharp joins of 27 pairs of elemental metals, the main method differed from the resistances measured in cold, mostly sputtered multilayers by a factor of 1.8 on average, with 16 too high, and several off by over threefold. A magnet counted by a quarter of the sum of its two spins' resistances. Without the 4 pairs that mix most in those samples the mean factor was 1.6. Where two pairs' measurements differ by over 75%, it ordered them rightly 83% of the time. Through a layer of h-BN it was many orders of magnitude under the one measurement, whose transferred sheet may not have been in clean contact. We found no usable measurement for a conducting liner, a residue or a compound's join. As a second code, SIESTA with TBtrans repeated 88 of our smaller junctions in PBEsol, on the same structures and by the same formula. Of those, 53 had a liner or residue, and 81 were drawn at random. It gave no result on 2 more. It hadn't finished 2 more. Our DFT code's whole resistance differed from SIESTA's by a median 1.9%, and by at most 17%.", "adhesion": "Works of adhesion missed our lab check, on 12 similar pairs, nearly all with Cu. Clean cells at 0 K differed from the measurements, most of which were made hot, by 99% of their size on average (10 too high).", "our_tests_of_these_stacks": "In 12 stacks, longer leads with refined k-points moved the resistance by under 4%, but by 9% through graphene. In eight, denser k-points moved the work by under 1%. The structure is far less sure. Nearly tied forms have differed twofold in resistance. In ten such joins a repeat of 1.6 to 2 times the area, with nearly the same amount, changed the resistance by a median 11% and by up to 33%. It changed the work by a median 11% and by up to 43%, except that the weakest join's doubled. Those changes include any misses of the searches. In 12 drawn at random, a search of twice the effort from another seed ended over 0.01 J/m² lower twice and higher twice, by up to 0.09 J/m² (about 4% of a typical work). ", "limits": "A join with foreign atoms is in the lowest form that was found with the conductors' faces free to rearrange, and not as a process would leave it. Leads of one conductor are aligned or twinned, so their clean join has no ordinary grain boundary and little or no resistance, whereas two conductors' has its own. The repeat is too small for wide islands. Semilocal functionals can make an oxide or a halide conduct too well."}, "layers_in_r²SCAN": {"lower TiSi2": {"crystal": "C54", "axes_of_its_indices_A": [4.8, 8.2, 8.5], "surface_cells": 3, "principal_strains_in_the_plane_percent": [0.0, 0.0], "strain_along_the_normal_percent": 0.0}, "F": {"atoms": {"F": 2}, "atoms_per_nm2": 3.4, "range_of_their_heights_A": 0.65}, "upper TiSi2": {"crystal": "C54", "axes_of_its_indices_A": [4.8, 8.2, 8.5], "surface_cells": 3, "principal_strains_in_the_plane_percent": [0.0, 0.0], "strain_along_the_normal_percent": 0.0, "least_angle_between_its_closest_rows_and_those_of_the_crystal_below_deg": 0}, "the_conductor's_atoms_at_the_join_beyond_two_perfect_faces": -3}, "resistance": {"by_method": {"r²SCAN": {"specific_resistance_fOhm_m2": 2.0, "conductance_per_fOhm_m2": 0.2595, "perfect_crystal's_ballistic_conductance_per_fOhm_m2": 0.539, "percent_of_channels_reflected": 51.8, "change_in_the_resistance_on_every_other_k_point_percent": -1.0}, "PBEsol": {"specific_resistance_fOhm_m2": 1.99, "conductance_per_fOhm_m2": 0.2598, "perfect_crystal's_ballistic_conductance_per_fOhm_m2": 0.538, "percent_of_channels_reflected": 51.7, "change_in_the_resistance_on_every_other_k_point_percent": -1.3}, "LAK": {"specific_resistance_fOhm_m2": 1.97, "conductance_per_fOhm_m2": 0.2622, "perfect_crystal's_ballistic_conductance_per_fOhm_m2": 0.543, "percent_of_channels_reflected": 51.7, "change_in_the_resistance_on_every_other_k_point_percent": -0.7}}, "range_across_methods_as_percent_of_their_mean": 1.2, "what_it_adds_to_a_via_of_10_by_10_nm_in_r²SCAN_ohm": 20.0}, "adhesion": {"the weakest cut": {"work_of_separation_J_m2": {"r²SCAN": 1.96, "PBEsol": 2.39, "RPBE": 1.51}, "F_atoms_on_each_half": {"lower": 2, "upper": 0}, "outer_layers_of_each_relaxed_half_ending_at_its_face": {"lower": "6 Si + 3 Ti / 2 Si + 2 Ti + 1 F / 1 F", "upper": "6 Si + 3 Ti / 6 Si + 3 Ti / 2 Si"}, "work_functions_of_the_parted_faces_in_r²SCAN_eV": {"lower half": 4.89, "upper half": 4.97}}}, "other_low_forms": [{"r²SCAN_energy_over_the_given_form_J_m2": 0.02, "r²SCAN_specific_resistance_fOhm_m2": 2.26}, {"r²SCAN_energy_over_the_given_form_J_m2": 0.04, "r²SCAN_specific_resistance_fOhm_m2": 2.01}], "with_copper_for_comparison": {"Cu(111) | about 3 F atoms per nm² | Cu(111)": {"specific_resistance_fOhm_m2": {"r²SCAN": 0.25, "PBEsol": 0.247, "LAK": 0.255}, "work_of_separation_J_m2": {"r²SCAN": 2.35, "PBEsol": 2.46, "RPBE": 1.5}, "notes": ["On parting, 1 Cu of the leads moved by over 1 Å (up to 2.6), and the work includes whatever that rebuilding gains."]}}, "bonds_and_charges_in_r²SCAN": {"F": {"its_atoms": {"F": {"atoms": 2, "mean_bader_charge_e": -0.77}}, "their_neighbours": {"F-F": {"shortest_A": 2.4}, "F-Si": {"shortest_A": 2.69}, "F-Ti": {"shortest_A": 1.89, "within_2.42_A": {"for_each_atom": 2.0, "mean_A": 2.0}}}, "the_leads'_atoms_within_its_range_of_heights": {"Si": {"atoms": 4, "mean_bader_charge_e": -0.55}, "Ti": {"atoms": 2, "mean_bader_charge_e": 1.36}}, "the_leads'_atoms_that_it_touches_beyond_that_range": {"Ti": {"atoms": 2, "mean_bader_charge_e": 1.42}}}, "the leads' deeper relaxed planes": {"lower TiSi2": {"Si": {"atoms": 12, "mean_bader_charge_e": -0.6}, "Ti": {"atoms": 5, "mean_bader_charge_e": 1.25}}, "upper TiSi2": {"Ti": {"atoms": 6, "mean_bader_charge_e": 1.25}, "Si": {"atoms": 12, "mean_bader_charge_e": -0.62}}}, "net_bader_charge_e_per_nm2": {"F": -2.6}}, "notes": ["From the bottom up, the repeat's layers of atoms around the F are 6 Si + 3 Ti / 6 Si + 3 Ti / 4 Si + 2 F + 2 Ti (over 0.6 Å) / 6 Si + 3 Ti / 6 Si + 3 Ti, with 2.1, 2.1, 2.2 and 2.1 Å between their mean heights. The plane there that the fewest bonds between the leads' atoms cross has 65% as many as in the lower crystal, counting a bond as fading from 2.62 to 2.93 Å.", "On parting, 7 Si of the leads moved by over 1 Å (up to 3.2), and the work includes whatever that rebuilding gains."], "structure": {"about": "The relaxed slab. Its first 18 atoms and its next 18 are perfect crystal, which the lower and the upper lead continue.", "cell_A": [[8.2279, 0.0, 0.0], [-4.114, 7.1682, 0.0], [0.0, 0.0, 33.0]], "atoms_A": [["Si", 2.777, 4.779, 8.63], ["Si", -1.337, 2.389, 8.63], ["Si", 2.777, 0.0, 8.63], ["Si", 1.337, 2.389, 8.63], ["Si", 5.451, 0.0, 8.63], ["Si", 5.451, 4.779, 8.63], ["Ti", 0.0, 4.779, 8.63], ["Ti", 4.114, 2.389, 8.63], ["Ti", 0.0, 0.0, 8.63], ["Si", 3.394, 3.584, 6.5], ["Si", 7.508, 1.195, 6.5], ["Si", -0.72, 5.974, 6.5], ["Si", 0.72, 3.584, 6.5], ["Si", 4.834, 1.195, 6.5], ["Si", -3.394, 5.974, 6.5], ["Ti", 2.057, 5.974, 6.5], ["Ti", -2.057, 3.584, 6.5], ["Ti", 2.057, 1.195, 6.5], ["Ti", 2.084, 6.018, 23.631], ["Ti", 2.084, 1.239, 23.631], ["Ti", -2.03, 3.628, 23.631], ["Si", -0.693, 1.239, 23.631], ["Si", 3.421, 3.628, 23.631], ["Si", -0.693, 6.018, 23.631], ["Si", 4.861, 1.239, 23.631], ["Si", 0.747, 3.628, 23.631], ["Si", -3.367, 6.018, 23.631], ["Ti", 0.027, 0.044, 25.761], ["Ti", 4.141, 2.433, 25.761], ["Ti", 0.027, 4.823, 25.761], ["Si", -1.31, 2.433, 25.761], ["Si", 2.804, 4.823, 25.761], ["Si", 2.804, 0.044, 25.761], ["Si", 5.478, 0.044, 25.761], ["Si", 1.364, 2.433, 25.761], ["Si", -2.75, 4.823, 25.761], ["Si", -0.931, 5.848, 15.052], ["Si", -0.471, 1.238, 15.084], ["Si", 4.673, 5.887, 15.108], ["Si", 0.758, 3.612, 15.061], ["Ti", 1.965, 6.086, 15.071], ["Ti", 6.083, 3.574, 15.066], ["Si", 2.784, 2.285, 12.838], ["Si", 2.955, 7.158, 12.882], ["Si", -1.323, 4.762, 12.912], ["Si", 1.449, 0.061, 13.078], ["Si", 1.415, 4.733, 12.98], ["Si", 5.435, 2.529, 12.747], ["Ti", -0.028, 2.402, 12.929], ["Ti", 4.188, 0.023, 12.964], ["Ti", 4.124, 4.779, 12.912], ["Si", 3.398, 1.19, 10.76], ["Si", 3.4, 5.963, 10.783], ["Si", -0.725, 3.583, 10.784], ["Si", 0.757, 1.16, 10.812], ["Si", 0.736, 5.964, 10.791], ["Si", 4.791, 3.62, 10.728], ["Ti", 2.053, 3.575, 10.781], ["Ti", 6.181, 1.176, 10.783], ["Ti", -2.051, 5.982, 10.807], ["Ti", 4.167, 2.458, 17.187], ["Ti", 0.044, 4.833, 17.181], ["Ti", 8.19, 0.035, 17.244], ["Si", 2.773, 4.856, 17.228], ["Si", 2.808, 0.132, 17.143], ["Si", -1.308, 2.409, 17.193], ["Si", 1.368, 2.328, 17.141], ["Si", -2.75, 4.869, 17.222], ["Si", 5.454, 0.015, 17.359], ["Ti", 2.076, 3.611, 19.334], ["Ti", -2.019, 6.034, 19.327], ["Ti", 6.212, 1.257, 19.382], ["Si", 3.405, 5.998, 19.355], ["Si", 3.407, 1.236, 19.375], ["Si", -0.688, 3.637, 19.327], ["Si", 0.726, 6.01, 19.384], ["Si", 0.761, 1.241, 19.344], ["Si", 4.88, 3.64, 19.367], ["Ti", 4.137, 4.825, 21.493], ["Ti", 4.139, 0.046, 21.501], ["Ti", 0.019, 2.437, 21.478], ["Si", 6.926, 0.034, 21.489], ["Si", 2.804, 2.435, 21.483], ["Si", -1.303, 4.824, 21.474], ["Si", 1.359, 4.82, 21.487], ["Si", 1.354, 0.044, 21.479], ["Si", 5.464, 2.448, 21.491], ["F", 4.176, 2.771, 15.323], ["F", 5.005, 0.619, 14.675]]}, "run_times": ["r²SCAN relaxation of a bulk crystal, in our DFT code (6 atoms): 30 s on 16 vCPUs (AMD EPYC).", "r²SCAN relaxation of the bulk crystals on their common plane lattice, in our DFT code (6 atoms): 57 s on 16 vCPUs (AMD EPYC).", "search for the stack's forms with the learned potentials PET-MAD-XS and PET-MAD, 4 runs (89 atoms): 919 to 1,374 s each on 16 vCPUs (AMD EPYC, Intel Xeon).", "r²SCAN relaxation of the stack, in our DFT code, 13 runs (89 to 95 atoms): 88 to 718 s each on 16 vCPUs (AMD EPYC, AMD EPYC 9755, AMD EPYC 9R45, Intel Xeon, Intel Xeon 6975P-C).", "r²SCAN single point of a strained bulk crystal, in our DFT code (6 atoms): 55 s on 16 vCPUs (AMD EPYC).", "r²SCAN single point, in our DFT code, 5 runs (42 to 89 atoms): 505 to 1,550 s each on 16 vCPUs (AMD EPYC 9755, Intel Xeon, Intel Xeon 6975P-C).", "search for the weakest cut with the learned potentials PET-MAD-XS and PET-MAD, 2 runs (89 atoms): 214 to 282 s each on 16 vCPUs (AMD EPYC).", "r²SCAN relaxation of one of the parted halves, in our DFT code, 12 runs (36 to 53 atoms): 34 to 191 s each on 16 vCPUs (AMD EPYC, Intel Xeon).", "PBEsol relaxation of a bulk crystal, in our DFT code (6 atoms): 27 s on 16 vCPUs (AMD EPYC).", "PBEsol single point, in our DFT code, 3 runs (42 to 89 atoms): 130 to 410 s each on 16 vCPUs (AMD EPYC, Intel Xeon).", "RPBE relaxation of a bulk crystal, in our DFT code (6 atoms): 35 s on 16 vCPUs (AMD EPYC).", "RPBE single point, in our DFT code, 3 runs (42 to 89 atoms): 143 to 677 s each on 16 vCPUs (AMD EPYC, Intel Xeon).", "r²SCAN transmission in our DFT code, 3 runs (188 atoms): 86 to 105 s each on one H100.", "PBEsol transmission in our DFT code (188 atoms): 79 s on one H100.", "LAK transmission in our DFT code (188 atoms): 90 s on one H100."]}